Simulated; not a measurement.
{"material": "amorphous Zr₂Al₂O₇", "defect": "S in place of O", "method": "These results are calculated by density functional theory, in the hybrid HSE06 unless a key names another functional. The film is modelled by 6 periodic cells, with no surface, which were chosen from 8 for a low energy and a wide gap. First the learned potential PET-MAD-S 1.6 quenched them from the melt at about 60 K/ps, with springs to keep hot anions from pairing. r²SCAN then aged each by keeping whichever of over 100 local disturbances lowered it, and r²SCAN+rVV10 relaxed it to zero stress. Plain r²SCAN then relaxed its atoms once more. Each site is a random O atom of a cell. The film only relaxes about the defect, and isn't melted or annealed with it, so an impurity that was there during growth may be bonded otherwise. Our plane-wave PAW DFT code relaxed each charge at fixed volume and spin, first in r²SCAN (500 eV) from distorted starts and from the neighbouring charges' structures, and then in HSE06 (450 eV) from the best of those, at Γ. Spin–orbit coupling and zero-point motion are left out. Charged cells have Kumagai and Oba's correction, and vertical levels that of Gake et al., both in our own code, with the film's dielectric constants from perturbation theory in r²SCAN, at Γ in one to three of its cells.", "known_error": "In our tests, mostly on vacancies, H and main-group guests in oxides and nitrides, a site's thermodynamic level in HSE06 moved by 0.05 eV in VASP at the same structures (root mean square), by 0.2 in a cell four times as large, and by 0.2 with 60% more starts, which moved a mean of six sites by 0.1. Most hardly moved, and a few by 1 eV or more. Those starts moved HSE06's vertical levels by 0.4 eV, and formation energies in both HSE06 and r²SCAN by 0.2, apart from two sites in Si₃N₄. Where we compared them, HSE06's gaps of such cells lay from about 1.5 eV under measured ones (SiO₂ and AlN) to about 1 over (Nb₂O₅), so whether a level near an edge is in a real film's gap isn't settled.", "check_against_measurements": "In HSE06, eleven vertical levels in amorphous oxides were 0.9 eV from measured absorption, photoemission and detrapping energies (root mean square), which misses our bar of 0.6, though an absorption also has the attraction that these leave out. The error in a change was 1.2 eV, against 2.1 for predicting none. HSE06's thermodynamic levels in two silicate glasses failed against redox potentials in melts: under 80% of pairs were in order, and changes were worse than predicting none. A melt compensates each charge and these cells don't, and the errors follow the defect's charge, by about 1 eV for each unit.", "definitions": "A level is the Fermi level at which two relaxed charges are equal in energy, whatever barrier lies between them. A vertical level keeps the atoms of its first charge, and has no attraction between electron and hole. Each method's edges are its own highest filled and lowest empty levels of the same cell with nothing added. They can be tail states, and they and the film's own traps can lie on the miscoordinated atoms that a fast quench leaves. U is the level at which a charge gains an electron less that at which it loses one. It is given only at sites where every carrier is on or beside the defect, so its mean needn't be the difference of the mean levels. A carrier counts as spread if under about half of it lies in a sphere of 15 atoms' volume. So small a cell can't hold a shallow, hydrogen-like state. A state with no unpaired electron is spin-restricted. Each method has its own state of each charge, which is the lowest that it found, except that one with a spread carrier has to be 0.7 eV lower to count, and one with a carrier trapped elsewhere 0.5 eV. Charges that weren't tried can be lower, as the film itself can trap further carriers. A bond is any contact within 0.45 Å of the covalent radii's sum that no third atom bridges at over 80°. Formation energies have the Fermi level at the method's own valence edge, and exchange atoms with orthorhombic S₈ and O₂ molecules. They leave out what the glass itself gained, where undoing the defect shows a gain.", "charges_tried": ["+2", "+1", "0", "−1"], "sites": 6, "levels": [{"charges": "+2/+1", "above_valence_edge_in_hse06_ev": {"mean": 2.72, "standard_deviation": 0.26, "sites": 6}, "below_conduction_edge_in_hse06_ev": {"mean": 2.55, "standard_deviation": 0.3, "sites": 6}, "above_valence_edge_by_site_in_hse06_ev": [2.41, 2.99, 2.48, 2.72, 2.65, 3.05], "above_valence_edge_in_r2scan_ev": {"mean": 1.72, "standard_deviation": 0.23, "sites": 6}}, {"charges": "+1/0", "above_valence_edge_in_hse06_ev": {"mean": 1.5, "standard_deviation": 0.11, "sites": 6}, "below_conduction_edge_in_hse06_ev": {"mean": 3.77, "standard_deviation": 0.24, "sites": 6}, "above_valence_edge_by_site_in_hse06_ev": [1.45, 1.53, 1.3, 1.59, 1.54, 1.6], "above_valence_edge_in_r2scan_ev": {"mean": 0.83, "standard_deviation": 0.1, "sites": 6}}, {"charges": "0/−1", "above_valence_edge_in_hse06_ev": {"mean": 4.59, "standard_deviation": 0.17, "sites": 6}, "below_conduction_edge_in_hse06_ev": {"mean": 0.68, "standard_deviation": 0.24, "sites": 6}, "above_valence_edge_by_site_in_hse06_ev": [4.45, 4.74, 4.67, 4.43, 4.47, 4.81], "above_valence_edge_where_all_carriers_are_on_or_beside_the_defect_in_hse06_ev": {"mean": 4.45, "sites": 1}, "above_valence_edge_in_r2scan_ev": {"mean": 3.73, "standard_deviation": 0.16, "sites": 6}, "notes_on_hse06": ["At 5 of the 6 sites a carrier lies mainly on the film's atoms beyond the defect's first neighbours at charge −1, in a trap that the film has anyway or that the defect made.", "At 1 of the 6 sites the spin changes on the atoms beside the S, and hardly on the S itself."]}, {"charges": "+2/0", "above_valence_edge_in_hse06_ev": {"mean": 2.11, "standard_deviation": 0.17, "sites": 6}, "below_conduction_edge_in_hse06_ev": {"mean": 3.16, "standard_deviation": 0.25, "sites": 6}, "above_valence_edge_by_site_in_hse06_ev": [1.93, 2.26, 1.89, 2.15, 2.09, 2.33], "above_valence_edge_in_r2scan_ev": {"mean": 1.27, "standard_deviation": 0.15, "sites": 6}}], "vertical_levels": [{"from_charge": "+2", "to_charge": "+1", "above_valence_edge_in_hse06_ev": {"mean": 4.77, "standard_deviation": 0.34, "sites": 3}, "below_conduction_edge_in_hse06_ev": {"mean": 0.58, "standard_deviation": 0.35, "sites": 3}, "above_valence_edge_by_site_in_hse06_ev": [4.58, null, 4.57, null, null, 5.17], "notes_on_hse06": ["At 3 of the 6 sites there is no value, as a carrier lay away from the defect, the orbital nearest the gap wasn't the defect's, the changed state wasn't found on it, or a calculation failed. The mean leaves such sites out."]}, {"from_charge": "+1", "to_charge": "+2", "above_valence_edge_in_hse06_ev": {"mean": 0.1, "standard_deviation": 0.28, "sites": 6}, "below_conduction_edge_in_hse06_ev": {"mean": 5.17, "standard_deviation": 0.25, "sites": 6}, "above_valence_edge_by_site_in_hse06_ev": [-0.05, 0.33, -0.25, 0.03, 0.03, 0.51], "notes_on_hse06": ["At 2 of the 6 sites it lies within the valence band."]}, {"from_charge": "+1", "to_charge": "0", "above_valence_edge_in_hse06_ev": {"mean": 3.27, "standard_deviation": 0.38, "sites": 6}, "below_conduction_edge_in_hse06_ev": {"mean": 2.0, "standard_deviation": 0.34, "sites": 6}, "above_valence_edge_by_site_in_hse06_ev": [3.02, 3.43, 2.91, 3.2, 3.12, 3.96]}, {"from_charge": "0", "to_charge": "+1", "above_valence_edge_in_hse06_ev": {"mean": 0.22, "standard_deviation": 0.09, "sites": 6}, "below_conduction_edge_in_hse06_ev": {"mean": 5.05, "standard_deviation": 0.24, "sites": 6}, "above_valence_edge_by_site_in_hse06_ev": [0.22, 0.11, 0.15, 0.31, 0.18, 0.33]}, {"from_charge": "0", "to_charge": "−1", "above_valence_edge_in_hse06_ev": {"mean": 5.33, "sites": 1}, "below_conduction_edge_in_hse06_ev": {"mean": 0.22, "sites": 1}, "above_valence_edge_by_site_in_hse06_ev": [5.33, null, null, null, null, null], "notes_on_hse06": ["At 5 of the 6 sites there is no value, as a carrier lay away from the defect, the orbital nearest the gap wasn't the defect's, the changed state wasn't found on it, or a calculation failed. The mean leaves such sites out."]}, {"from_charge": "−1", "to_charge": "0", "above_valence_edge_in_hse06_ev": {"mean": 3.44, "sites": 1}, "below_conduction_edge_in_hse06_ev": {"mean": 2.1, "sites": 1}, "above_valence_edge_by_site_in_hse06_ev": [3.44, null, null, null, null, null], "notes_on_hse06": ["At 5 of the 6 sites there is no value, as a carrier lay away from the defect, the orbital nearest the gap wasn't the defect's, the changed state wasn't found on it, or a calculation failed. The mean leaves such sites out."]}], "u_by_charge_in_hse06_ev": {"+1": {"mean": -1.22, "standard_deviation": 0.2, "sites": 6}, "0": {"mean": 3.0, "sites": 1}}, "states_in_hse06": [{"charge": "+2", "sites_by_where_its_carriers_lie": {"on or beside the defect": 6}, "sites_where_it_is_the_lowest_of_the_charges_tried_somewhere_in_the_gap": 6, "sites_by_unpaired_electrons": {"0": 6}, "sites_with_a_new_bond_between_anions": {"O–S": 6}, "bonds_of_the_added_S": {"Zr": {"mean_number": 1.2, "mean_length_angstrom": 2.86}, "O": {"mean_number": 1.0, "mean_length_angstrom": 1.68}, "Al": {"mean_number": 0.8, "mean_length_angstrom": 2.44}}, "formation_energy_in_r2scan_ev": {"mean": 1.28, "standard_deviation": 0.22, "sites": 6}}, {"charge": "+1", "sites_by_where_its_carriers_lie": {"on or beside the defect": 6}, "sites_where_it_is_the_lowest_of_the_charges_tried_somewhere_in_the_gap": 0, "sites_by_unpaired_electrons": {"1": 6}, "sites_by_element_with_most_spin": {"S": 6}, "spin_on_the_added_S_where_the_state_has_unpaired_electrons": {"mean": 0.57, "standard_deviation": 0.04, "sites": 6}, "bonds_of_the_added_S": {"Zr": {"mean_number": 2.3, "mean_length_angstrom": 2.76}, "Al": {"mean_number": 1.2, "mean_length_angstrom": 2.4}}, "formation_energy_in_r2scan_ev": {"mean": 3.0, "standard_deviation": 0.26, "sites": 6}}, {"charge": "0", "sites_where_it_is_the_lowest_of_the_charges_tried_somewhere_in_the_gap": 6, "sites_by_unpaired_electrons": {"0": 6}, "bonds_of_the_added_S": {"Zr": {"mean_number": 2.3, "mean_length_angstrom": 2.69}, "Al": {"mean_number": 1.5, "mean_length_angstrom": 2.37}}, "formation_energy_in_r2scan_ev": {"mean": 3.83, "standard_deviation": 0.32, "sites": 6}}, {"charge": "−1", "sites_by_where_its_carriers_lie": {"some trapped elsewhere in the film": 5, "on or beside the defect": 1}, "sites_where_it_is_the_lowest_of_the_charges_tried_somewhere_in_the_gap": 6, "sites_by_unpaired_electrons": {"1": 6}, "sites_by_element_with_most_spin": {"Zr": 6}, "the_guests_spin_and_bonds_are_of": "the 1 of these sites with no carrier elsewhere", "spin_on_the_added_S_where_the_state_has_unpaired_electrons": {"mean": 0.03, "sites": 1}, "bonds_of_the_added_S": {"Zr": {"mean_number": 4.0, "mean_length_angstrom": 2.7}}, "formation_energy_in_r2scan_ev": {"mean": 7.55, "standard_deviation": 0.41, "sites": 6}}], "film": {"cells": 6, "atoms_in_a_cell": {"Al": 20, "O": 70, "Zr": 20}, "atoms_of_all_its_cells_by_number_of_bonds_in_r2scan": {"Al": {"4": 47, "5": 56, "6": 17}, "O": {"2": 7, "3": 295, "4": 111, "5": 7}, "Zr": {"5": 6, "6": 38, "7": 58, "8": 18}}, "density_in_r2scan_rvv10_g_per_cm3": 4.6, "static_dielectric_constant_in_r2scan": 15.85, "electronic_dielectric_constant_in_r2scan": 3.96, "gap_in_hse06_ev": 5.27, "gap_in_r2scan_ev": 4.08, "cells_found_to_trap_one_hole_stably_with_nothing_added_in_hse06": "6 of 6", "level_of_that_hole_above_valence_edge_in_hse06_ev": {"mean": 0.92, "standard_deviation": 0.11, "sites": 6}, "cells_found_to_trap_one_electron_stably_with_nothing_added_in_hse06": "6 of 6", "level_of_that_electron_above_valence_edge_in_hse06_ev": {"mean": 4.69, "standard_deviation": 0.18, "sites": 6}}, "run_times": ["a batch of r²SCAN relaxations in our DFT code, 120 runs (110 atoms): 10 to 482 s each on 16 vCPUs (AMD EPYC, Intel Xeon).", "a batch of HSE06 relaxations in our DFT code, 37 runs (2 to 110 atoms): 22 to 784 s each on 16 vCPUs (AMD EPYC).", "a batch of HSE06 single points in our DFT code, 6 runs (110 atoms): 154 to 350 s each on 16 vCPUs (AMD EPYC)."]}